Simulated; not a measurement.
{"formula": "MnIn4SnSe8", "space_group": "R3m", "property": "magnetic ground state among collinear orders", "method": {"name": "r²SCAN+rVV10", "program": "dft", "known_error": "On metals of V to Ni other than oxides and halides in our tests, it told rightly whether a magnet has a net moment or is an antiferromagnet in 82 of 96, made strong magnets' net moments 14% too large on average, and gave moments to 13 of 22 that have no magnetic order. Its competing phases and elements may have used any of our builds. Put on one zero, their energies agreed within 0.13 meV per atom in nine of ten, but about one magnetic run in fifty ended in another state."}, "notes": ["The moments are spins alone, and a site's is that within a sphere whose radius is about 0.4 of its atom's shortest bond.", "The values with spin–orbit coupling rest on a further run, with no atom moved and the spins started along c. All the others leave it out.", "The polarisation is averaged over about 0.1 eV.", "Moments that are too large can reverse the polarisation's sign, as they do in iron.", "In our tests, without rVV10, r²SCAN made most magnetic metals' net moments too large, a few by over half. A weak moment can be several times too large, and even a large one may not be real.", "Without a U, r²SCAN+rVV10 can turn an insulating sulfide or selenide with moments into a metal, as r²SCAN did GaV₄S₈ in our tests, though most such metals had no gap in HSE06 either."], "caution": "Some of these results are doubtful; see the notes after them.", "values": {"magnetic_order": "ferromagnetic", "kind_of_order_is_decided_in_this_method": true, "net_moment_μB_per_formula_unit": 4.84, "magnetisation_T": 0.16, "site_moments_μB": {"Mn": 4.31}, "spin_polarisation_at_fermi_level_percent": 59, "with_spin_orbit": {"sizes_of_spin_moments_μB": {"Mn": 4.31}, "net_spin_moment_μB_per_formula_unit": 4.79}, "without_it_on_the_same_k_points": {"sizes_of_spin_moments_μB": {"Mn": 4.31}, "net_spin_moment_μB_per_formula_unit": 4.8}, "list_of_orders": [{"order": "parallel spins", "energy_meV_per_magnetic_atom": 0}, {"order": "spins opposed in 1/3 of the Mn–Mn pairs at 7.98 Å and 1/6 at 8.03 Å", "energy_meV_per_magnetic_atom": 17.5}, {"order": "spins opposed in 2/3 of the Mn–Mn pairs at 7.98 Å and 1/3 at 8.03 Å", "energy_meV_per_magnetic_atom": 27}, {"order": "spins opposed in 2/3 of the Mn–Mn pairs at 7.98 Å and 2/3 at 8.03 Å", "energy_meV_per_magnetic_atom": 27}]}, "structure": {"cell": {"a": 7.978, "c": 19.737}, "sites": [["Mn", "3a", 0, 0, 0], ["In", "3a", 0, 0, 0.3621], ["In", "9b", 0.1544, 0.8456, 0.8291], ["Sn", "3a", 0, 0, 0.5289], ["Se", "3a", 0, 0, 0.2291], ["Se", "3a", 0, 0, 0.7479], ["Se", "9b", 0.155, 0.845, 0.0798], ["Se", "9b", 0.1791, 0.8209, 0.5843]], "relaxed_in": "r²SCAN+rVV10", "starting_structure": "a calculated one from the Alexandria database"}, "ground_state": {"method": "r²SCAN+rVV10", "program": "dft", "energy_above_hull_meV_per_atom": 38}, "notes_on_the_results": {"notes": ["By their coarse meshes of k-points, the list's energies can be several meV off.", "The crystal's relaxation moved far from the starting structure.", "This is the lowest state found from five collinear starts. The list's distances and energies, per Mn, are from rougher runs with fewer k-points, on the structure relaxed from parallel spins. With the two compared states relaxed and with the full k-points, the best other state of short period (spins opposed in 2/3 of the pairs at 7.98 Å and 1/3 at 8.03 Å) lies 19.7 meV per Mn higher. An order that turns over less often, as with two layers up and two down, or unevenly, as with one spin in four, lies closer to parallel spins, at +10.2 meV per Mn with the full k-points, but isn't counted as the best other state. The list leaves out further states, from +27 up."]}}